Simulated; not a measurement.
{"series": "Core levels after adsorption of CoCp2 on bare silicides and aluminides", "what_changes": "the compound", "about": "These values are gathered from the members' own records, and the series may have further members that aren't given here. A pair of members is compared in the methods that have both. The methods disagree on it if two put it in opposite orders, each by more than any stated margin, and it's otherwise too close to tell if one is within that margin. Signs are counted likewise. A percentage is null where the mean size is within the margin. Agreement between methods doesn't show that they're right.", "quantities": [{"quantity": "Co 2p3/2 binding energy from the Fermi level, in eV", "methods_and_checks": ["Plane-wave PAW DFT in VASP 6.6.1, as the difference of total energies with and without a core hole, corrected on a surface for the hole's periodic images. Each functional takes the same structure, which r²SCAN+rVV10 in our DFT code relaxed, mostly from a learned potential's proposal. Each element's binding energies are tied to one measured line, so the functionals' agreement on their size shows little, and it's their changes between members that test them. The runs have a frozen core, and on our test molecules r²SCAN's 2p shifts of Al, Si, P and S were on average 6 to 7% larger than all-electron PySCF's, by up to 0.6 eV, and some metals' were off by as large a share or more. A small shift whose initial- and final-state parts nearly cancel can be off by a larger one. A member with unlike atoms of an element gives the sort that its note names. Unless the quantity names an element, that atom can be of another element from one member to the next, as the one that binds comes first. Outside metals each face has its own zero, its vacuum level, so a change of binding energy between faces includes that of their potentials, and spectra wouldn't show it as it stands. Members can differ in their site and coverage, and their own records have the known errors."], "members": [{"member": "bare C54-TiSi₂(001)", "note": "2p3/2 of Co in CoCp2, bonded to H and 2 C, and to 2 Si and Ti of the surface; its own record has a doubt; its sort is unchecked against measurements", "r²SCAN": 778.09, "RPBE": 778.12, "PBEsol": 778.14}, {"member": "bare NiSi(010), in the setting Pnma, whose b is the shortest axis", "note": "2p3/2 of Co in CoCp2, bonded to H and 6 C, and to 2 Si of the surface; its own record has a doubt; its sort is unchecked against measurements", "r²SCAN": 778.68, "RPBE": 778.67, "PBEsol": 778.68}], "agreement": {"margin": 0.1, "all methods": {"on_each_member's_sign": {"agree": 2, "disagree": 0}, "on_each_pair's_order": {"agree": 1, "disagree": 0}}, "RPBE against r²SCAN": {"on_each_member's_sign": {"agree": 2, "disagree": 0}, "on_each_pair's_order": {"agree": 1, "disagree": 0}, "mean_difference": 0.01, "mean_absolute_difference_as_percent_of_the_mean_size": 0.0, "mean_absolute_difference_in_changes_between_members_as_percent_of_their_mean_size": 6.8}, "PBEsol against r²SCAN": {"on_each_member's_sign": {"agree": 2, "disagree": 0}, "on_each_pair's_order": {"agree": 1, "disagree": 0}, "mean_difference": 0.025, "mean_absolute_difference_as_percent_of_the_mean_size": 0.0, "mean_absolute_difference_in_changes_between_members_as_percent_of_their_mean_size": 8.5}}}, {"quantity": "C 1s binding energy from the Fermi level, in eV", "methods_and_checks": ["Plane-wave PAW DFT in VASP 6.6.1, as the difference of total energies with and without a core hole, corrected on a surface for the hole's periodic images. Each functional takes the same structure, which r²SCAN+rVV10 in our DFT code relaxed, mostly from a learned potential's proposal. Each element's binding energies are tied to one measured line, so the functionals' agreement on their size shows little, and it's their changes between members that test them. The runs have a frozen core, and on our test molecules r²SCAN's 2p shifts of Al, Si, P and S were on average 6 to 7% larger than all-electron PySCF's, by up to 0.6 eV, and some metals' were off by as large a share or more. A small shift whose initial- and final-state parts nearly cancel can be off by a larger one. A member with unlike atoms of an element gives the sort that its note names. Unless the quantity names an element, that atom can be of another element from one member to the next, as the one that binds comes first. Outside metals each face has its own zero, its vacuum level, so a change of binding energy between faces includes that of their potentials, and spectra wouldn't show it as it stands. Members can differ in their site and coverage, and their own records have the known errors."], "members": [{"member": "bare C54-TiSi₂(001)", "note": "1s of C in CoCp2, bonded to H, 2 C and Co, and to Ti of the surface; the mean of 1 at 284.29 and 1 at 284.61 in r²SCAN; its own record has a doubt; its sort is unchecked against measurements", "r²SCAN": 284.45, "RPBE": 284.44, "PBEsol": 284.54}, {"member": "bare NiSi(010), in the setting Pnma, whose b is the shortest axis", "note": "1s of C in CoCp2, bonded to H, 2 C and Co, and to Ni of the surface; its own record has a doubt; its sort is unchecked against measurements", "r²SCAN": 284.62, "RPBE": 284.62, "PBEsol": 284.75}, {"member": "bare RuAl(110)", "note": "1s of C in CoCp2, bonded to H and 2 C, and to 2 Ru of the surface; its own record has a doubt; its sort is unchecked against measurements", "r²SCAN": 284.77, "RPBE": 284.78, "PBEsol": 284.9}], "agreement": {"margin": 0.1, "all methods": {"on_each_member's_sign": {"agree": 3, "disagree": 0}, "on_each_pair's_order": {"agree": 3, "disagree": 0}}, "RPBE against r²SCAN": {"on_each_member's_sign": {"agree": 3, "disagree": 0}, "on_each_pair's_order": {"agree": 3, "disagree": 0}, "mean_difference": 0.0, "mean_absolute_difference_as_percent_of_the_mean_size": 0.0, "mean_absolute_difference_in_changes_between_members_as_percent_of_their_mean_size": 6.2}, "PBEsol against r²SCAN": {"on_each_member's_sign": {"agree": 3, "disagree": 0}, "on_each_pair's_order": {"agree": 3, "disagree": 0}, "mean_difference": 0.117, "mean_absolute_difference_as_percent_of_the_mean_size": 0.0, "mean_absolute_difference_in_changes_between_members_as_percent_of_their_mean_size": 12.5}}}, {"quantity": "shift from the substrate's own line, of a surface atom that the species has changed, in eV", "methods_and_checks": ["Plane-wave PAW DFT in VASP 6.6.1, as the difference of total energies with and without a core hole, corrected on a surface for the hole's periodic images. Each functional takes the same structure, which r²SCAN+rVV10 in our DFT code relaxed, mostly from a learned potential's proposal. Each element's binding energies are tied to one measured line, so the functionals' agreement on their size shows little, and it's their changes between members that test them. The runs have a frozen core, and on our test molecules r²SCAN's 2p shifts of Al, Si, P and S were on average 6 to 7% larger than all-electron PySCF's, by up to 0.6 eV, and some metals' were off by as large a share or more. A small shift whose initial- and final-state parts nearly cancel can be off by a larger one. A member with unlike atoms of an element gives the sort that its note names. Unless the quantity names an element, that atom can be of another element from one member to the next, as the one that binds comes first. Outside metals each face has its own zero, its vacuum level, so a change of binding energy between faces includes that of their potentials, and spectra wouldn't show it as it stands. Members can differ in their site and coverage, and their own records have the known errors."], "members": [{"member": "bare C54-TiSi₂(001)", "note": "2p3/2 of surface Ti bonded to 8 Si, and to 5 C of the species; its own record has a doubt; its sort is unchecked against measurements", "r²SCAN": 1.04, "RPBE": 0.99, "PBEsol": 1.01}, {"member": "bare NiSi(010), in the setting Pnma, whose b is the shortest axis", "note": "2p3/2 of surface Ni bonded to 4 Si, and to 2 C of the species; its own record has a doubt; its sort is unchecked against measurements", "r²SCAN": -0.77, "RPBE": -0.74, "PBEsol": -0.72}, {"member": "bare RuAl(110)", "note": "3d5/2 of surface Ru bonded to H, 6 Al and 4 Ru, and to C of the species; its own record has a doubt; its sort is unchecked against measurements", "r²SCAN": 0.21, "RPBE": 0.2, "PBEsol": 0.2}], "agreement": {"margin": 0.1, "all methods": {"on_each_member's_sign": {"agree": 3, "disagree": 0}, "on_each_pair's_order": {"agree": 3, "disagree": 0}}, "RPBE against r²SCAN": {"on_each_member's_sign": {"agree": 3, "disagree": 0}, "on_each_pair's_order": {"agree": 3, "disagree": 0}, "mean_difference": -0.01, "mean_absolute_difference_as_percent_of_the_mean_size": 4.5, "mean_absolute_difference_in_changes_between_members_as_percent_of_their_mean_size": 4.4}, "PBEsol against r²SCAN": {"on_each_member's_sign": {"agree": 3, "disagree": 0}, "on_each_pair's_order": {"agree": 3, "disagree": 0}, "mean_difference": 0.00333, "mean_absolute_difference_as_percent_of_the_mean_size": 4.5, "mean_absolute_difference_in_changes_between_members_as_percent_of_their_mean_size": 4.4}}}]}